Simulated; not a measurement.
{"formula": "TiW", "space_group": "Cmmm", "property": "Bader charges", "method": {"name": "r²SCAN, with Bader's analysis of the density", "program": "our DFT code", "known_error": "In our tests on over 100 crystals, our DFT code's and VASP's mean charges of an element differed by 0.01 e in the median, and by about 0.3 e at most, in perchlorates, where our DFT code's match a calculation with all the electrons."}, "notes": ["Sites are numbered by element in the order of the structure's list, and are given only where an element's atoms differ by 0.05 e or more.", "A Bader charge is not an oxidation state: in a salt it's usually smaller, and in an alloy it also counts how the atoms share the space.", "Our own script averages the atoms' charges, and gives any maximum of the density on a bond between two like atoms of a non-metal or metalloid to those atoms.", "Electrons between the atoms, as in an electride, count as an atom's unless the density has a maximum there.", "The values leave out spin–orbit coupling.", "The remaining notes are on the crystal's structure and ground state.", "r²SCAN can give a metal moments that are too large, or that the real one lacks, and can choose the wrong order."], "structure": {"cell": {"a": 4.468, "b": 16.172, "c": 4.471}, "sites": [["Ti", "2a", 0, 0, 0], ["Ti", "4i", 0, 0.3977, 0], ["Ti", "4j", 0, 0.1028, 0.5], ["W", "2c", 0.5, 0, 0.5], ["W", "4i", 0, 0.2039, 0], ["W", "4j", 0, 0.2961, 0.5]], "relaxed_in": "r²SCAN", "starting_structure": "a calculated one from the Open Quantum Materials Database"}, "values": {"mean_charges_e": {"Ti": 1.02, "W": -1.02}, "charges_of_unlike_sites_e": {"Ti1": 0.8, "Ti2": 1.08, "Ti3": 1.08, "W1": -2.27, "W2": -0.84, "W3": -0.58}, "mean_basin_volumes_Å3": {"Ti": 11.2, "W": 21.1}}, "ground_state": {"method": "r²SCAN", "program": "our DFT code", "energy_above_hull_meV_per_atom": 77, "magnetic_order": "ferromagnetic"}, "notes_on_the_results": {"notes": ["The remaining notes are on the crystal's structure and ground state.", "Another structure of this formula, one from OQMD in space group Cmmm too but with its atoms arranged differently, lies 32 meV per atom below the crystal."]}, "run_times": {"this_property": ["Our DFT code, r²SCAN single point with Bader charges (10 atoms, 576 k-points, spin-polarised): 72 s on 16 vCPUs (AMD EPYC)."]}}